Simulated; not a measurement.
{"formula": "BaScO3", "space_group": "Pm-3m", "property": "magnetic ground state among collinear orders", "method": {"name": "r²SCAN", "program": "dft", "known_error": "On oxides and halides that come out as metals without a U in our tests, it told rightly whether a magnet has a net moment or is an antiferromagnet in 25 of 44, and gave moments to 32 of 38 that have no magnetic order. Its competing phases and elements may have used one too. Put on one zero, their energies agreed within 0.13 meV per atom in nine of ten, but about one magnetic run in fifty ended in another state."}, "notes": ["The moments are spins alone, and a site's is that within a sphere whose radius is about 0.4 of its atom's shortest bond.", "Without a U, r²SCAN can turn an insulating oxide or halide with moments into a metal.", "r²SCAN can give a metal moments that are too large, or that the real one lacks, and can choose the wrong order."], "caution": "Some of these results are doubtful; see the notes after them.", "values": {"magnetic_order": "ferromagnetic", "kind_of_order_is_decided_in_this_method": true, "net_moment_μB_per_formula_unit": 1.0, "magnetisation_T": 0.16, "site_moments_μB": {"Sc": -0.03, "O": 0.34}, "spin_polarisation_at_fermi_level_percent": -100, "whole_band_gap_of_the_insulating_spin_eV": 5.26, "list_of_orders": [{"order": "parallel spins", "energy_meV_per_magnetic_atom": 0}, {"order": "spins opposed in 1/4 of the O–O pairs at 2.95 Å and half at 4.18 Å", "energy_meV_per_magnetic_atom": 15.9}, {"order": "spins opposed in none of the O–O pairs at 2.95 Å and 1/3 at 4.18 Å (0.2 μB on only 2/3 of the O)", "energy_meV_per_magnetic_atom": 23}, {"order": "spins opposed in half of the O–O pairs at 2.95 Å and all at 4.18 Å (0.2 μB on O)", "energy_meV_per_magnetic_atom": 27}]}, "structure": {"cell": {"a": 4.177}, "sites": [["Ba", "1a", 0, 0, 0], ["Sc", "1b", 0.5, 0.5, 0.5], ["O", "3c", 0, 0.5, 0.5]], "relaxed_in": "r²SCAN", "starting_structure": "a calculated one from the Materials Project"}, "ground_state": {"method": "r²SCAN", "program": "dft", "energy_above_hull_meV_per_atom": 101}, "notes_on_the_results": {"notes": ["By their coarse meshes of k-points, the list's energies can be several meV off.", "The polarisation is averaged over about 0.1 eV, and is negative since it favours the minority spin.", "This is the lowest state found from seven collinear starts. The list's distances and energies, per O, are from rougher runs with fewer k-points, on the structure relaxed from parallel spins. With the two compared states relaxed and with the full k-points, the best other state of short period lies 24 meV per O higher. An order that turns over less often, as with two layers up and two down, lies closer to parallel spins, at +14.2 meV per O with the full k-points, but isn't counted as the best other state. The list leaves out the state without moments, which lies at +35.", "It is a half-metal, with its gap in the majority spin."]}}